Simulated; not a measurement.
{"subject": "Diffusion of one Ru adatom on Ir(111) with a quarter monolayer of S", "series": ["Adatoms on Ir(111) with a quarter monolayer of S, in which the adatom changes", "Ru adatoms on Ir(111), with a quarter monolayer of an adsorbate, in which the adsorbate changes"], "substrate": "The cell has Ir₆₄S₄ and one adatom, in 10.84 × 10.84 Å at 60°, and is 23.7 Å high. It was cut from the fcc crystal (a = 3.834 Å in r²SCAN+rVV10), with close-packed rows along x, and its lowest 32 atoms are held. The added element's arrangement is a chosen model, p(2×2) and begun in the fcc hollows, and wasn't compared with others, such as mixed, clustered or misfitted ones. The clean slab was relaxed in each semilocal method, also from one random shake, which found nothing lower by over 0.02 eV. No other reconstruction was tried, whatever the real face does.", "method": {"r²SCAN+rVV10": "Plane-wave PAW in the DFT code, with a cutoff of 570 eV (the middle of a smooth one), 3 × 3 k-points centred on Γ, Gaussian smearing of 0.15 eV extrapolated to zero, and a dipole correction. Spin is collinear, with a free moment. Each site and saddle is converged to 0.03 eV/Å on DFT's own forces, and each saddle's DFT curvature along its path is negative or nearly zero, unless a doubt says otherwise. Forces had an SCF tolerance of 1e-6 eV an atom, which is looser than the default. Each energy had the default, and the program's search for lower electronic states.", "PBEsol": "Converged in the same way at its own lattice constant (-0.1%), with a cutoff of 420 eV. Its points began at r²SCAN+rVV10's, and it had no search of its own for other sites or paths.", "RPBE": "Converged in the same way at its own lattice constant (+1.4%), with a cutoff of 420 eV. Its points began at r²SCAN+rVV10's, and it had no search of its own for other sites or paths.", "search": "The learned potential PET-MAD-S v1.6.0 and then PET-OMat-S v1.0.0, corrected to this case's 38 r²SCAN+rVV10 points, proposed the structures. From 10 unlike places it found 5 sites and traced 9 paths between sites. Exchange with the surface's atoms isn't covered. Every energy here is DFT's, but which sites a saddle joins, and the stability of each point in other directions, rest on that corrected potential.", "left_out": "The energies have no zero-point or thermal part, and no spin–orbit coupling. The cell is neutral, and the surface has no defects but those named."}, "known_errors": ["No measurement on a strained, capped, alloyed or partly covered metal was compared. Against 87 measured barriers on flat faces, mostly of metals, r²SCAN+rVV10's median error is 26% (0.08 eV), more often too high than too low, which misses our mark of 20%. Between cases that share an adatom or a substrate and differ by over 0.1 eV, it has the right order in 169 of 186 pairs, with a mean error of 47% of the mean difference. The measurements have errors too, and those of different laboratories sometimes differ severalfold. On the 67 that all three have, the median errors are 25% in r²SCAN+rVV10, 26% in PBEsol and 19% in RPBE.", "Against 26 measured adsorption energies of metal atoms, nearly all on metals, r²SCAN+rVV10's median error is 26% (0.53 eV; always guessing the measured median gives 15%), and it binds too strongly in 21. That misses our mark of 10%.", "A harder search from other starts, begun on another potential, was made for 24 random cases of this sort. It changed none of 31 barriers by over 0.03 eV, and 2 more had a value in only one of the searches. Rearranged structures are only met by chance, and it met one over 0.1 eV below the usual search's lowest in 1 of those cases. In one its lowest site was 1.6 eV (20%) higher.", "In 15 random cases on flat metals, two more layers with a finer k-mesh and more vacuum changed barriers by a mean of 0.01 eV (2% of their mean size) and at most 0.03 eV, and adsorption energies by a mean of 0.04 eV (1% or less of their mean size) and at most 0.14 eV. In 1 case the larger cell gave no barrier. In one more the two cells' lowest sites were unlike structures, 2.8 eV apart.", "In 11 random cases on flat metals, a wider cell changed barriers by a mean of 0.01 eV (3% of their mean size) and at most 0.07 eV, and adsorption energies by a mean of 0.04 eV (1% of their mean size) and at most 0.11 eV. In one more the two cells' lowest sites were unlike structures, 1.1 eV apart."], "meanings": "An adsorption energy is from the clean slab and the free atom, and is negative where the atom binds. A barrier for hopping is the highest saddle on the lowest route that was found from the adatom's lowest site to a copy of it, less that site's energy. A structure counts as rearranged, and not as a site, if an atom of the slab has left its place, or if the adatom lies over 2 Å below where it would touch the slab from above (by covalent radii). The capping S isn't counted in that height, so a site may lie between the caps or under them. At a site the S may have moved to the next hollow, but not off the slab.", "energies_eV": {"barrier for hopping, in the easiest direction": {"r²SCAN+rVV10": 0.515, "PBEsol": 0.654, "RPBE": 0.413}, "adsorption energy": {"r²SCAN+rVV10": -4.66, "PBEsol": -5.612, "RPBE": -4.084}}, "agreement_between_methods": ["The barrier for hopping spans 0.241 eV among these 3 methods, or 46% of their mean size.", "The adsorption energy spans 1.528 eV among these 3 methods, or 32% of their mean size.", "They agree on the sign of each energy that more than one of them gives."], "rates_per_second": {"about": "At 25, 100, 250 and 400 °C, for crossing one copy of that saddle from the site that its barrier counts from, by transition-state theory with no tunnelling or recrossing. The prefactors haven't been checked against measurements, and an error of 0.1 eV in a barrier changes a rate 49-fold at 25 °C and 5.6-fold at 400 °C.", "hopping, in the easiest direction": {"prefactor": "6.2e12, 7.8e12, 1.1e13, 1.4e13 (assumed to be kT/h, so these rates may be tenfold off or more)", "r²SCAN+rVV10": "1.2e4, 8.6e5, 1.2e8, 2.0e9", "PBEsol": "5.5e1, 1.1e4, 5.5e6, 1.8e8", "RPBE": "6.5e5, 2.1e7, 1.1e9, 1.1e10", "fastest_over_slowest": "1.2e4, 1.8e3, 2.1e2, 64"}}, "routes_in_r²SCAN+rVV10": {"barrier for hopping, in the easiest direction": "Routes of this height span the whole plane. On the corrected potential one of them has 5 moves, of 1.3, 0.9, 1.1, 0.9 and 1.4 Å, and advances by (-2.7, 4.7) Å. At its highest saddle it is mostly the surface's atoms that move."}, "sites_and_saddles_in_r²SCAN+rVV10": {"lowest site": {"place": "0.2 Å from an fcc hollow (above no atom of the second layer)", "nearest_neighbours_A": "1 S at 2.33, 1 Ir at 2.43, 1 S at 2.51, 1 Ir at 2.59, 1 Ir at 2.63", "height_over_the_clean_slab's_outermost_atom_A": 0.33, "most_displaced_atom_of_the_slab": "S, by 0.56 Å", "adatom's_Bader_charge_e": 0.46, "adatom's_Hirshfeld_moment_muB": 1.51, "cell's_moment_muB": 1.74, "change_in_the_work_function_eV": -0.42, "atoms_around_the_adatom_A": "Ru 0.00 0.00 0.00; S 2.33 0.05 -0.11; Ir 0.06 1.39 -1.99; S -2.49 -0.10 -0.22; Ir -1.27 -1.06 -1.99; Ir 1.43 -1.05 -1.95; Ir -2.67 1.39 -2.00; Ir 2.80 1.37 -1.98; Ir 0.08 -3.35 -1.98"}, "saddle of the hop": {"energy_over_the_lowest_site_eV": 0.515, "nearest_neighbours_A": "1 S at 2.16, 1 Ir at 2.41, 1 Ir at 2.45, 1 Ir at 2.88", "height_over_the_clean_slab's_outermost_atom_A": 0.25, "most_displaced_atom_of_the_slab": "S, by 1.70 Å, with its neighbours 1 Ru at 2.16, 1 Ir at 2.30 Å", "adatom's_Bader_charge_e": 0.43, "adatom's_Hirshfeld_moment_muB": 1.59, "cell's_moment_muB": 2.14, "change_in_the_work_function_eV": -0.26, "adatom's_rough_share_of_the_motion_along_the_path": 0.02, "atoms_around_the_adatom_A": "Ru 0.00 0.00 0.00; S 1.61 -1.40 0.40; Ir -0.89 -1.11 -1.94; Ir 0.57 1.40 -1.92; Ir 1.93 -1.05 -1.86; Ir -2.14 1.29 -1.92; Ir 0.53 -3.37 -1.95; Ir 3.24 1.31 -1.96; Ir -3.52 -1.05 -1.90; Ir -0.79 3.65 -1.90"}, "other site 1": {"energy_over_the_lowest_site_eV": 0.496, "nearest_neighbours_A": "1 S at 2.16, 2 Ir at 2.42", "height_over_the_clean_slab's_outermost_atom_A": 0.25, "most_displaced_atom_of_the_slab": "S, by 1.62 Å, with its neighbours 1 Ru at 2.16, 1 Ir at 2.32 Å", "adatom's_Bader_charge_e": 0.45, "adatom's_Hirshfeld_moment_muB": 1.63, "cell's_moment_muB": 2.14, "change_in_the_work_function_eV": -0.23, "atoms_around_the_adatom_A": "Ru 0.00 0.00 0.00; S -1.82 -1.06 0.45; Ir 0.85 -1.19 -1.93; Ir -0.61 1.33 -1.93; Ir -1.96 -1.13 -1.87; Ir 2.11 1.22 -1.92; Ir -3.28 1.24 -1.96; Ir -0.57 -3.45 -1.96; Ir 0.76 3.58 -1.90; Ir 3.48 -1.13 -1.90"}}, "clean_surface": {"work_function_eV": {"r²SCAN+rVV10": 5.2, "PBEsol": 5.09, "RPBE": 4.99}}, "free_atom": {"moment_muB": {"r²SCAN+rVV10": 4.0, "PBEsol": 4.0, "RPBE": 4.0}}, "notes_on_the_results": {"doubts": ["The methods give the adatom unlike spins at its lowest site, with 1.5 μB in r²SCAN+rVV10, 0.0 μB in PBEsol and 0.5 μB in RPBE."]}, "run_times": ["r²SCAN+rVV10 relaxation of a bulk metal in the DFT code (1 atoms): 12 s on 8 vCPUs (AMD EPYC).", "r²SCAN+rVV10 relaxation of a clean slab (68 atoms): 721 s on 16 vCPUs (AMD EPYC).", "search for sites and paths on the learned potential PET-MAD-S v1.6.0 (69 atoms): 389 s on 8 vCPUs (Intel Xeon).", "r²SCAN+rVV10 single points that steer the search in the DFT code, 10 runs (69 atoms): 169 to 879 s each on 16 vCPUs (AMD EPYC, AMD EPYC 9R45, Intel Xeon).", "search for sites and paths on the learned potential PET-OMat-S v1.0.0, corrected to the DFT points so far, 5 runs (69 atoms): 156 to 248 s each on 8 vCPUs (AMD EPYC, Intel Xeon).", "r²SCAN+rVV10 points that settle a minimum, and its search for lower states, in the DFT code, 2 runs (69 atoms): 1,579 to 2,186 s each on 16 vCPUs (AMD EPYC, Intel Xeon).", "r²SCAN+rVV10 points that settle a saddle, and its search for lower states, in the DFT code, 4 runs (69 atoms): 1,429 to 3,042 s each on 16 vCPUs (AMD EPYC, Intel Xeon, Intel Xeon 6975P-C).", "r²SCAN+rVV10 single point of a clean slab, with the search for lower states, in the DFT code (68 atoms): 1,242 s on 16 vCPUs (Intel Xeon).", "r²SCAN+rVV10 states of a free atom in the DFT code (1 atoms): 60 s on 8 vCPUs (AMD EPYC).", "PBEsol relaxation of a bulk metal in the DFT code (1 atoms): 8 s on 8 vCPUs (AMD EPYC).", "PBEsol relaxation of a clean slab, 2 runs (68 atoms): 19 to 321 s each on 16 vCPUs (AMD EPYC, Intel Xeon).", "PBEsol single point of a clean slab, with the search for lower states, in the DFT code (68 atoms): 441 s on 16 vCPUs (Intel Xeon 6975P-C).", "PBEsol states of a free atom in the DFT code (1 atoms): 14 s on 8 vCPUs (AMD EPYC).", "PBEsol points that settle a minimum, and its search for lower states, in the DFT code (69 atoms): 563 s on 16 vCPUs (AMD EPYC).", "PBEsol points that settle a saddle, and its search for lower states, in the DFT code, 2 runs (69 atoms): 675 to 1,344 s each on 16 vCPUs (AMD EPYC, Intel Xeon).", "RPBE relaxation of a bulk metal in the DFT code (1 atoms): 9 s on 8 vCPUs (AMD EPYC).", "RPBE relaxation of a clean slab, 2 runs (68 atoms): 25 to 428 s each on 16 vCPUs (AMD EPYC, Intel Xeon 6975P-C).", "RPBE single point of a clean slab, with the search for lower states, in the DFT code (68 atoms): 285 s on 16 vCPUs (Intel Xeon).", "RPBE states of a free atom in the DFT code (1 atoms): 16 s on 8 vCPUs (AMD EPYC).", "RPBE points that settle a minimum, and its search for lower states, in the DFT code (69 atoms): 685 s on 16 vCPUs (AMD EPYC 9755).", "RPBE points that settle a saddle, and its search for lower states, in the DFT code, 2 runs (69 atoms): 482 to 977 s each on 16 vCPUs (AMD EPYC, Intel Xeon Platinum 8488C)."]}